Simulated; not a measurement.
{"formula": "Sc8CoCu2", "space_group": "P-1", "property": "altermagnetism and spin splitting", "method": {"name": "r²SCAN", "program": "dft", "known_error": "Its classing of a given order agreed with a second analysis for all 137 antiferromagnets in our tests, so it is as sure as the calculated order and structure."}, "notes": ["These values belong to the calculated collinear order, which may well not be the real one, and another order would have others.", "The remaining notes are on the crystal's structure and ground state.", "r²SCAN puts the magnetic metals Cr, Fe and Co too low in energy beside many of their compounds, so one that has been made can seem unstable, most of all where that element is among its competing phases.", "r²SCAN can give a metal moments that are too large, or that the real one lacks, and can choose the wrong order."], "values": {"is_altermagnet": false, "largest_spin_moment_within_a_sphere_μB": 0.97}, "structure": {"cell": {"a": 4.973, "b": 6.298, "c": 8.351, "alpha": 108.63, "beta": 93.59, "gamma": 111.66}, "sites": [["Sc", "2i", 0.0361, 0.1517, 0.7517], ["Sc", "2i", 0.2266, 0.4275, 0.2358], ["Sc", "2i", 0.3541, 0.8141, 0.6121], ["Sc", "2i", 0.3813, 0.7417, 0.9939], ["Co", "1a", 0, 0, 0], ["Cu", "2i", 0.2467, 0.3517, 0.5347]], "relaxed_in": "r²SCAN", "starting_structure": "a calculated one from the Alexandria database"}, "ground_state": {"method": "r²SCAN", "program": "dft", "energy_above_hull_meV_per_atom": 87, "magnetic_order": "antiferromagnetic"}, "notes_on_the_results": {"notes": ["In the calculated order, spins are parallel out to 4.97 Å, and opposed in all of the Co–Co pairs at 6.30 Å and in all at 6.42 Å. The real crystal's pattern can be another.", "It isn't an altermagnet, since a translation takes one spin's atoms to the other's, which makes the two spins' bands the same at every k-point. None of the orders that were searched is one.", "The remaining notes are on the crystal's structure and ground state.", "The crystal's relaxation began in space group C2/m with 11 atoms in the primitive cell, and didn't keep that symmetry.", "Another structure of this formula, one from Alexandria in space group C2/m, lies 85 meV per atom below the crystal."]}}